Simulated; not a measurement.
{"formula": "La4Rh7Bi6", "space_group": "Im-3m", "property": "electron–phonon coupling and superconductivity", "method": {"name": "An attempt at harmonic phonons and their coupling to the electrons by linear response in PBEsol, with spin–orbit coupling, and then at the isotropic Eliashberg equations, with an assumed μ* of 0.13, the conventional value (arXiv:cond-mat/9604124), which we take at the phonons' root mean square energy", "program": "dft"}, "notes": ["The second relaxation has no spin–orbit coupling.", "It's in PBEsol since we don't run r²SCAN's linear response with spin–orbit coupling."], "caution": "Some of these results are doubtful; see the notes after them.", "structure": {"cell": {"a": 9.157}, "sites": [["La", "8c", 0.25, 0.25, 0.25], ["Rh", "2a", 0, 0, 0], ["Rh", "12d", 0.25, 0, 0.5], ["Bi", "12e", 0.3199, 0, 0]], "relaxed_in": "r²SCAN", "starting_structure": "a calculated one from the Alexandria database"}, "values": {"electron_phonon_coupling_lambda": null, "superconducting_temperature_K": null}, "ground_state": {"method": "r²SCAN", "program": "dft", "energy_above_hull_meV_per_atom": 16, "magnetic_order": "none"}, "notes_on_the_results": {"notes": ["No value is given. Its Fermi surface has features that are too fine for the mesh. There were 2 runs, in which the phonons' mesh, the k-points and the Fermi surface's mesh stood for supercells of the following widths. At 16, 31 and 94 Å, the Fermi surface wasn't well resolved, and λ was 0.52. At 16, 31 and 125 Å, the same happened. No larger mesh was tried, by our limits on a calculation's memory and time.", "The run's numbers follow all the same. They may be far off.", "The DFT code relaxed the crystal again in PBEsol, where its volume is 3.3% smaller. Linear response gave its harmonic phonons and their coupling to the electrons, with spin–orbit coupling, on a mesh that stands for a supercell 16 Å wide. The electrons' smearing of 0.4 eV, with which the phonons were calculated, can hide a weak charge-density wave. For the sums over the Fermi surface, the phonons and their coupling were interpolated onto a much denser mesh.", "Coupling: λ = 0.52, with 0.67 states per eV per atom at PBEsol's Fermi level. The density of states is averaged over much less than 0.1 eV, and a mean over that range differs from it. The phonons that couple have a logarithmic mean of 10.0 meV and a root mean square of 11.6 meV, so λ⟨ω²⟩ = 70 meV². That product goes inversely as the mass of the atoms that move, so it weighs light atoms most, and compares the strength of scattering only between crystals of like masses. The highest phonon is 21.9 meV.", "Phonons under 9.8 meV give half of λ. By wavevector, the 47% of the zone that couples most strongly gives half. The three lowest of the 51 branches give 10%. By the atoms that move, La gives 0.11, Rh gives 0.22 and Bi gives 0.20.", "Transition: the isotropic Eliashberg equations give 0.91 K with an assumed repulsion of μ* = 0.13 at the phonons' root mean square energy, 1.5 K with 0.10 and 0.49 K with 0.16. McMillan's formula gives 1.0 K, and Allen and Dynes's 1.0 K.", "The anisotropic equations, which let the gap vary over the Fermi surface as it can in a clean crystal, and follow the density of states away from the Fermi level, give 1.0 K. At a quarter of that temperature, the middle 90% of the states at the Fermi level have gaps of 0.10 to 0.18 meV, a spread of 55% of their mean.", "The coupling makes the electrons 1 + λ = 1.52 times as heavy, and with that their heat capacity over the temperature is γ = 41.05 mJ/(mol K²) per formula unit. The bands alone give a plasma energy of E = 2.2 eV and a Fermi speed of v = 0.24 × 10⁶ m/s, in the mean over directions. Without defects, the London penetration depth is then ħc√(1 + λ)/E = 112 nm. Mitrović's fit gives a superconducting gap of Δ = 0.139 meV for the isotropic transition, and so a coherence length of ħv/(πΔ(1 + λ)) = 239 nm.", "With an eighth of the points on the mesh for the Fermi surface, λ comes out 1% lower, and the transition within 0.1 K. The density of states on the mesh for the Fermi surface is 13% above the converged one, so λ is probably about as much too high. The figure that is given for the states at the Fermi level is the converged one, and not the mesh's. These numbers are from the run at 16, 31 and 125 Å."], "on_the_method": {"known_error": "In our tests on 11 heavy superconductors it gave 0.4 to 3.4 times the measured transition temperatures, and typically 0.8 times. Those runs had passed the checks that this one failed."}}, "run_times": {"this_property": ["PBEsol single point, 2 runs (17 atoms): 11 s (3×3×3 k-mesh) and 14 s (7×7×7 k-mesh) on 4 vCPUs (Intel Xeon).", "PBEsol relaxation (17 atoms, 5×5×5 k-mesh, 5 steps): 16 s on 4 vCPUs (Intel Xeon).", "PBEsol+SOC DFPT electron–phonon coupling with its ground state, Boltzmann resistivity and Eliashberg equations, 2 runs (17 atoms, 4×4×4 k-mesh, 2×2×2 q-mesh): 74 min (12×12×12 fine k- and q-mesh) and 85 min (16×16×16 fine k- and q-mesh) on 60 vCPUs (Intel Xeon).", "Together these used 159 vCPU-hours."]}}